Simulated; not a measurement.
{"formula": "Au2P2Se6", "space_group": "C2/m", "property": "relaxed structure and formation energy", "method": {"name": "r²SCAN+rVV10", "program": "dft", "known_error": "On layered crystals in our tests, it missed measured formation enthalpies by 0.08 eV per atom and volumes by 1.9% on average. Its competing phases and elements may have used any of our builds. Put on one zero, their energies agreed within 0.13 meV per atom in nine of ten, but about one magnetic run in fifty ended in another state."}, "notes": ["A learned potential took the relaxation's first steps, and DFT finished it. No distortion of lower symmetry was looked for, except any that an order of spins or orbitals brings, so the crystal may be unstable against one.", "The values with spin–orbit coupling rest on a further run, with no atom moved. All the others leave it out.", "The hull is built from a list of measured and predicted phases of these elements, in the same method. Most of those were relaxed by a learned potential and then loosely by DFT, which in a few left the potential's cell as it was.", "In our tests the cohesive energies of 22 transition metals missed by 0.4 eV per atom on average, and a compound carries its elements' errors in proportion.", "A label such as Se1 counts that element's sites, in the structure's order.", "The formation energy is relative to fcc Au, black P (measured enthalpies usually start from red P or else from white P, which lies higher) and trigonal Se.", "Our list of phases has no other structure of this formula, so none was compared."], "caution": "Some of these results are doubtful; see the notes after them.", "structure": {"cell": {"a": 6.734, "b": 10.801, "c": 7.378, "beta": 112.92}, "sites": [["Au", "4g", 0, 0.1825, 0], ["P", "4i", 0.4624, 0, 0.8353], ["Se", "4i", 0.2286, 0, 0.215], ["Se", "8j", 0.2191, 0.3331, 0.2783]], "relaxed_in": "r²SCAN+rVV10", "before_relaxation": {"source": "a calculated one from the Open Quantum Materials Database", "space_group": "C2/m", "cell": {"a": 7.019, "b": 10.923, "c": 7.63, "beta": 109.55}, "sites": [["Au", "4g", 0, 0.1838, 0], ["P", "4i", 0.4785, 0, 0.8434], ["Se", "4i", 0.2126, 0, 0.1959], ["Se", "8j", 0.1899, 0.3331, 0.2675]]}}, "values": {"formation_energy_eV_per_atom": -0.053, "energy_above_hull_meV_per_atom": 25, "cohesive_energy_eV_per_atom": 3.15, "band_gap_eV": 0.0, "states_at_fermi_level_per_eV_per_atom": 0.24, "unenhanced_sommerfeld_coefficient_mJ_per_K2_per_mol_of_atoms": 0.57, "density_g_per_cm3": 6.25, "volume_Å3_per_atom": 24.72, "magnetic_order": "none", "formation_energy_with_spin_orbit_eV_per_atom": -0.048, "band_gap_with_spin_orbit_eV": 0.0, "states_at_fermi_level_with_spin_orbit_per_eV_per_atom": 0.25, "dimensions_of_bonding": 2, "is_polar": false, "nearest_neighbours_Å": {"P–Se": 2.16, "Au–Se": 2.58}, "neighbours": {"Au": "6 Se (2 at 2.58, 2 at 2.62 and 2 at 3.29 Å) [AuSe₄ square, angles 82 to 102°]", "P": "3 Se (2 at 2.16 and 1 at 2.25 Å) and 1 P at 2.28 Å", "Se1": "1 P at 2.25 Å and 2 Au at 2.62 Å", "Se2": "1 P at 2.16 Å and 2 Au at 2.58 and 3.29 Å"}, "shortest_distances_of_other_pairs_Å": {"Au–P": 3.61, "Au–Au": 3.67}, "lowest_mixture_of_other_formulas": [{"formula": "AuPSe4", "space_group": "P-1", "share_of_atoms": 0.873, "formation_energy_eV_per_atom": -0.07, "structure_is_by_analogy": true}, {"formula": "Au2P3", "space_group": "C2/m", "share_of_atoms": 0.091, "formation_energy_eV_per_atom": -0.143, "structure_is_from": "the Materials Project"}, {"formula": "AuSe", "space_group": "C2/m", "share_of_atoms": 0.036, "formation_energy_eV_per_atom": -0.088, "structure_is_from": "the Materials Project"}], "energy_above_that_mixture_meV_per_atom": 25}, "notes_on_the_results": {"notes": ["The states at the Fermi level are averaged over about 0.1 eV. Its bands overlap so little that this average may be what gives it most of them, so they and the Sommerfeld coefficient are only rough.", "Through its 6 Se, Au shares edges with 3 Au, and corners with 6 P. Through its 3 Se, P shares corners with 6 Au.", "The strongest bonds, judged by their lengths, form layers, and the shortest contact between those is Se–Se at 3.61 Å.", "No lower state came from starting with parallel or opposed spins.", "It has no gap, as the valence and conduction bands overlap, by at least 0.09 eV.", "With spin–orbit coupling it has no gap, as the valence and conduction bands overlap by at least 0.09 eV. Without it there is none, as they overlap by at least 0.09 eV. The two overlaps come from different k-points, so a change in them needn't all be the coupling's."]}, "run_times": {"relaxation_and_ground_state": ["The learned potential PET-MAD, first guess at the structure, which DFT may not use (10 atoms): 13 s on 4 vCPUs (AMD EPYC).", "r²SCAN+rVV10 single point (10 atoms, 45 k-points, spin-polarised): 13 s on 4 vCPUs (AMD EPYC).", "r²SCAN+rVV10 single point, 12 runs: from 8 s (10 atoms, 160 k-points, light settings) to 23 s (10 atoms, 160 k-points, spin-polarised, light settings) on 16 vCPUs (AMD EPYC), summing to 2.8 min.", "r²SCAN+rVV10 relaxation, 2 runs (10 atoms): 20 s (84 k-points, 10 steps) and 31 s (448 k-points, 5 steps) on 16 vCPUs (AMD EPYC).", "r²SCAN+rVV10 single point with band energies, 2 runs (10 atoms, 180 k-points): 10 s (bands at 23 k-points) and 18 s (bands at 269 k-points) on 16 vCPUs (AMD EPYC).", "r²SCAN+rVV10 single point with density of states (10 atoms, 84 k-points, 672-point k-mesh for the density of states): 17 s on 16 vCPUs (AMD EPYC).", "r²SCAN+rVV10+SOC single point with density of states (10 atoms, 84 k-points, 672-point k-mesh for the density of states): 3.4 min on 16 vCPUs (AMD EPYC).", "r²SCAN+rVV10+SOC single point with band energies (10 atoms, 84 k-points, bands at 13 k-points): 21 s on 16 vCPUs (AMD EPYC).", "Together these used 2.2 vCPU-hours."]}}